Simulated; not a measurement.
{"formula": "Bi2NiZrO6", "space_group": "P2_1/c", "property": "orbital make-up of the electronic states", "method": {"name": "r²SCAN+U (U = 2.4 eV on Ni), with Löwdin's projections of the states", "program": "our DFT code", "known_error": "In our tests on eleven compounds of Cr to Ni, VASP's U, which acts on other orbitals than our DFT code's, gave the d states 1 to 9 points more of the valence edge, in one made the lowest empty state another band's, and moved the d states' centre up by up to 0.4 eV and the anion's p down by up to 0.6 in the five where those were compared, while another choice of orbitals often changes a share by 10 to 60% of itself."}, "notes": ["Our DFT code projects the states on free atoms' orbitals, made orthogonal by Löwdin's method, and our own script averages over energy, so counts and shares are approximate.", "A shell's centre is the mean energy of the middle 80% of its filled states, over all its element's atoms, and its marks are the means around their 10% and 90% points. Its count includes its share of the bonds, so a formally empty shell has one too.", "What a shell has below the lowest energy that is counted, as in the 2s bands of N, O and F, is left out, so its count can be short.", "Energies are from the valence-band top, and states are counted down to −12 eV, or −17 for Bi 6s. A shell may have gaps between its marks, so its centre is a mean and needn't be a level. Weight in a distant band can pull a mark far out, and the centre too.", "The U lowers the filled states of the shell that it acts on and raises the empty ones, so these figures depend on its size.", "The shares of the highest filled and the lowest empty state are means over any states that are degenerate with them. Those within 0.3 eV can differ, since a flatter band nearby can outweigh that state.", "The rest of the states lies in shells that aren't named, such as most elements' outer s, or in no orbital, as between the atoms. Most metals' empty p shells aren't projected on, so their neighbours' counts and shares take in part of that weight.", "These states are calculated without spin–orbit coupling, which would split Bi 6p.", "The remaining notes are on the crystal's structure and ground state.", "In our tests on oxides of divalent Mn or Ni, the gap in r²SCAN with a U was mostly too narrow, by up to 1.8 eV.", "With spin–orbit coupling a gap in r²SCAN+U is usually too narrow, so it needn't be nearer the real one than the gap without.", "r²SCAN+U can choose the wrong magnetic order, or give one to a crystal that really has none."], "caution": "The crystal's structure or ground state is in some doubt; see the notes after the results.", "values": {"filled_shells": {"Bi 6s": {"electrons_per_atom": 1.8, "centre_eV": -8.27, "lower_mark_eV": -10.0, "upper_mark_eV": -0.6}, "Bi 6p": {"electrons_per_atom": 1.3, "centre_eV": -3.97, "lower_mark_eV": -5.3, "upper_mark_eV": -1.8}, "Ni 3d": {"electrons_per_atom": 8.2, "centre_eV": -2.88, "lower_mark_eV": -5.3, "upper_mark_eV": -1.1}, "Zr 4d": {"electrons_per_atom": 1.8, "centre_eV": -3.71, "lower_mark_eV": -6.4, "upper_mark_eV": -1.3}, "O 2p": {"electrons_per_atom": 5.0, "centre_eV": -2.75, "lower_mark_eV": -5.1, "upper_mark_eV": -0.8}}, "shares_within_0.3_eV_of_the_valence_band_top_percent": {"O 2p": 72, "Bi 6s": 16, "Ni 3d": 6, "Zr 4d": 2, "Bi 6p": 2, "the rest": 2}, "shares_within_0.3_eV_of_the_conduction_band_bottom_percent": {"Bi 6p": 41, "Ni 3d": 21, "Zr 4d": 14, "O 2p": 12, "Bi 6s": 1, "the rest": 11}, "shares_of_the_highest_filled_state_percent": {"O 2p": 72, "Bi 6s": 16, "Ni 3d": 9, "Bi 6p": 1, "the rest": 2}, "shares_of_the_lowest_empty_state_percent": {"Bi 6p": 53, "Zr 4d": 23, "O 2p": 12, "the rest": 11}}, "structure": {"cell": {"a": 5.523, "b": 5.862, "c": 9.658, "beta": 124.34}, "sites": [["Bi", "4e", 0.241, 0.0439, 0.7516], ["Ni", "2a", 0, 0, 0], ["Zr", "2d", 0.5, 0, 0.5], ["O", "4e", 0.1312, 0.1883, 0.4471], ["O", "4e", 0.2662, 0.693, 0.4465], ["O", "4e", 0.3638, 0.035, 0.2485]], "relaxed_in": "r²SCAN+U (U = 2.4 eV on Ni)", "starting_structure": "a calculated one from the Alexandria database"}, "ground_state": {"method": "r²SCAN+U", "program": "our DFT code", "energy_above_hull_meV_per_atom": 75, "magnetic_order": "antiferromagnetic"}, "notes_on_the_results": {"notes": ["The remaining notes are on the crystal's structure and ground state.", "The ground state's band edges weren't searched for again with spin–orbit coupling, so its gap with that may be too wide."]}, "run_times": {"this_property": ["Our DFT code, r²SCAN+U single point with density of states (40 atoms, 45 k-points, 360-point k-mesh for the density of states, spin-polarised): 2.1 min on 16 vCPUs (AMD EPYC)."]}}